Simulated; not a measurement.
{"formula": "Ag3MoCl7", "space_group": "Cm", "property": "orbital make-up of the electronic states", "method": {"name": "r²SCAN+U+rVV10 (U = 2.7 eV on Mo), with Löwdin's projections of the states", "program": "our DFT code", "known_error": "In our tests on eleven compounds of Cr to Ni, VASP's U, which acts on other orbitals than our DFT code's, gave the d states 1 to 9 points more of the valence edge, in one made the lowest empty state another band's, and moved the d states' centre up by up to 0.4 eV and the anion's p down by up to 0.6 in the five where those were compared, while another choice of orbitals often changes a share by 10 to 60% of itself."}, "notes": ["Our DFT code projects the states on free atoms' orbitals, made orthogonal by Löwdin's method, and our own script averages over energy, so counts and shares are approximate.", "A shell's centre is the mean energy of the middle 80% of its filled states, over all its element's atoms, and its marks are the means around their 10% and 90% points. Its count includes its share of the bonds, so a formally empty shell has one too.", "Energies are from the valence-band top, and states are counted down to −12 eV, or −17 for Mo 4d and Cl 3p. A shell may have gaps between its marks, so its centre is a mean and needn't be a level. Weight in a distant band can pull a mark far out, and the centre too.", "The U lowers the filled states of the shell that it acts on and raises the empty ones, so these figures depend on its size.", "The shares of the highest filled and the lowest empty state are means over any states that are degenerate with them. Those within 0.3 eV can differ, since a flatter band nearby can outweigh that state.", "The rest of the states lies in shells that aren't named, such as most elements' outer s, or in no orbital, as between the atoms. Most metals' empty p shells aren't projected on, so their neighbours' counts and shares take in part of that weight.", "The remaining notes are on the crystal's structure and ground state.", "r²SCAN+U+rVV10 can choose the wrong magnetic order, or give one to a crystal that really has none."], "caution": "The crystal's structure or ground state is in some doubt; see the notes after the results.", "values": {"filled_shells": {"Ag 4d": {"electrons_per_atom": 9.9, "centre_eV": -1.99, "lower_mark_eV": -3.7, "upper_mark_eV": -0.6}, "Mo 4d": {"electrons_per_atom": 4.4, "centre_eV": null, "lower_mark_eV": null, "upper_mark_eV": -0.7}, "Cl 3p": {"electrons_per_atom": 5.5, "centre_eV": -2.85, "lower_mark_eV": -4.6, "upper_mark_eV": -0.7}}, "shares_within_0.3_eV_of_the_valence_band_top_percent": {"Cl 3p": 52, "Ag 4d": 41, "Mo 4d": 5, "the rest": 2}, "shares_within_0.3_eV_of_the_conduction_band_bottom_percent": {"Mo 4d": 45, "Cl 3p": 39, "Ag 4d": 12, "the rest": 4}, "shares_of_the_highest_filled_state_percent": {"Cl 3p": 55, "Ag 4d": 36, "Mo 4d": 8, "the rest": 1}, "shares_of_the_lowest_empty_state_percent": {"Mo 4d": 49, "Cl 3p": 34, "Ag 4d": 11, "the rest": 6}, "other_spins_edge_below_the_valence_band_top_eV": 0.13, "other_spins_edge_above_the_conduction_band_bottom_eV": 2.02, "top_and_bottom_have_opposite_spins": false}, "structure": {"cell": {"a": 12.163, "b": 7.193, "c": 7.602, "beta": 123.52}, "sites": [["Ag", "2a", 0, 0, 0], ["Ag", "4b", 0.042, 0.2685, 0.4595], ["Mo", "2a", 0.645, 0, -0.0173], ["Cl", "2a", 0.1449, 0, 0.391], ["Cl", "2a", 0.5345, 0, 0.1693], ["Cl", "2a", 0.7361, 0, 0.7607], ["Cl", "4b", -0.0169, 0.2684, 0.7439], ["Cl", "4b", 0.2866, 0.2565, 0.1839]], "relaxed_in": "r²SCAN+U+rVV10 (U = 2.7 eV on Mo)", "starting_structure": "a calculated one from the Alexandria database"}, "ground_state": {"method": "r²SCAN+U+rVV10", "program": "our DFT code", "energy_above_hull_meV_per_atom": 84, "magnetic_order": "ferromagnetic"}, "notes_on_the_results": {"notes": ["Part of Mo 4d lies far down, among the s bands, which pull its lower mark down to −7.9 eV, and can pull its centre too, which comes out at −3.53 eV, so neither is given as a value.", "The remaining notes are on the crystal's structure and ground state.", "The crystal's relaxation moved far from the starting structure.", "The electrons with a U may settle in several states, and this is the lowest that a search found in this cell.", "The gap in r²SCAN+U+rVV10 may be too narrow, but a U on Mo or W can also open a gap in a crystal that is really a metal."]}, "run_times": {"this_property": ["Our DFT code, r²SCAN+U+rVV10 single point with density of states (11 atoms, 6×6×6 k-mesh, 11×11×11 k-mesh for the density of states, spin-polarised): 4.9 min on 16 vCPUs (Intel Xeon)."]}}